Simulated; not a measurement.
{"formula": "NaTlCa2O4", "space_group": "Imma", "property": "electric field gradients and quadrupole couplings", "method": {"name": "r²SCAN", "program": "dft", "known_error": "In our tests on 74 crystals, 83 quadrupole couplings of various elements lay typically 10% from the measured ones, and within 25% four times in five, though small ones can be far off."}, "notes": ["The gradients are for atoms at rest. Vzz is the tensor's principal value of largest size. A coupling is the size of eQVzz/h, for the isotope's tabulated quadrupole moment Q (Stone, IAEA, INDC(NDS)-0833, 2021). A site's number counts its element's sites in the structure's order.", "Spin–orbit coupling is left out, which can move the gradients at and beside Tl. In our tests it moved some heavy elements' by next to nothing, and Bi's in Bi₂Se₃ by over half.", "We haven't compared a gradient at Tl with measurement, so the known error doesn't cover it.", "The remaining notes are on the crystal's structure and ground state.", "The gap in r²SCAN is typically 20 to 30% too narrow, by our tests."], "structure": {"cell": {"a": 6.82, "b": 6.846, "c": 9.246}, "sites": [["Na", "4c", 0.25, 0.25, 0.25], ["Tl", "4a", 0, 0, 0], ["Ca", "4b", 0, 0, 0.5], ["Ca", "4d", 0.25, 0.25, 0.75], ["O", "8h", 0, 0.0127, 0.7611], ["O", "8i", 0.2426, 0.25, 0.5012]], "relaxed_in": "r²SCAN", "starting_structure": "a calculated one from the Alexandria database"}, "values": {"sites": {"Na": {"Vzz_1e21_V_per_m2": -0.94, "asymmetry": 0.14, "Vzz_axis": "along c (towards a neighbouring O)", "isotope": "23Na", "quadrupole_coupling_size_MHz": 2.38, "highest_NQR_line_MHz": 1.19}, "Tl": {"Vzz_1e21_V_per_m2": -28.3, "asymmetry": 0.11}, "Ca1": {"Vzz_1e21_V_per_m2": 1.28, "asymmetry": 0.53, "isotope": "43Ca", "quadrupole_coupling_size_MHz": 1.26, "highest_NQR_line_MHz": 0.262}, "Ca2": {"Vzz_1e21_V_per_m2": -1.35, "asymmetry": 0.38, "isotope": "43Ca", "quadrupole_coupling_size_MHz": 1.33, "highest_NQR_line_MHz": 0.281}, "O1": {"Vzz_1e21_V_per_m2": 10.5, "asymmetry": 0.0, "isotope": "17O", "quadrupole_coupling_size_MHz": 6.48, "highest_NQR_line_MHz": 1.95}, "O2": {"Vzz_1e21_V_per_m2": -5.82, "asymmetry": 0.02, "isotope": "17O", "quadrupole_coupling_size_MHz": 3.6, "highest_NQR_line_MHz": 1.08}}}, "ground_state": {"method": "r²SCAN", "program": "dft", "energy_above_hull_meV_per_atom": 28, "magnetic_order": "none"}, "notes_on_the_results": {"notes": ["Among the atoms of Na, Vzz lies along 2 different directions."]}, "run_times": {"this_property": ["r²SCAN single point with electric field gradients (16 atoms, 192 k-points): 24 s on 4 vCPUs (Intel Xeon)."]}}